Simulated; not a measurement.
{"formula": "Sc6BiAs3P2", "space_group": "C2/m", "property": "optical response and colour of a metal", "method": {"name": "r²SCAN", "program": "dft", "known_error": "In our tests on 21 metals, its reflectance near 633 nm missed the measured one by 4 percentage points in the median, but by 19 to 28 in copper, TiN and AuAl₂, and in an earlier test by 38 in VN."}, "notes": ["The spectrum is that of independent particles, without local fields or spin–orbit coupling. The free electrons' damping isn't calculated, but taken as 0.1 eV. The transitions between bands are smeared by 0.1 eV, and their lifetimes, which would smooth peaks and dips, are left out.", "A reflectance is a flat surface's at normal incidence, and the colour is that of its mirror reflection in daylight. They and ε are means over polarisations. The film is free-standing and has that mean ε, and the sunlight is AM1.5G. The sphere is far smaller than the wavelength, and a value for a range is a mean over photon energy.", "The lowest plasmon is taken as the first energy at which ε₁ rises through zero with an ε₂ under 2, or under 5 if that zero is sharp. The strongest peak of energy loss can lie far higher. Over 8 eV ε₁ often grazes zero, so the plasmon can be many eV wide, and another zero could have counted. Its energy hasn't been tested against measurement."], "values": {"unscreened_plasma_energy_of_free_electrons_eV": 2.48, "least_unscreened_plasma_energy_over_polarisations_eV": 2.39, "polarisation_of_plasmon_and_onset": "none, as they are those of the mean ε", "lowest_plasmon_eV": 16.97, "interband_onset_eV": null, "reflectance_percent": {"450 nm": 42, "550 nm": 42, "633 nm": 42, "650 nm": 42}, "permittivity_at_633_nm": {"ε1": 8.9, "ε2": 14}, "interband_ε2": {"0.5 eV": 7.8, "0.75 eV": 5.2, "1 eV": 9.9, "1.25 eV": 14, "1.5 eV": 14, "2 eV": 14, "3 eV": 13, "5 eV": 8.1}, "colour_CIELAB": {"L*": 71, "a*": 0, "b*": 0, "C*": 1}, "sunlight_absorbed_by_an_opaque_piece_percent": 58, "daylight_through_a_10_nm_film_percent": 31, "width_of_hyperbolic_range_eV": 0.0, "absorption_of_a_small_sphere_in_water_um2_per_um3": {"400 to 700 nm": 12, "700 to 1350 nm": 4.5}, "mean_interband_ε2_from_800_to_2500_nm": 10}, "structure": {"cell": {"a": 16.956, "b": 3.885, "c": 7.84, "beta": 102.9}, "sites": [["Sc", "4i", 0.1703, 0, 0.58], ["Sc", "4i", 0.1759, 0, 0.0961], ["Sc", "4i", 0.4955, 0, 0.7281], ["Bi", "2a", 0, 0, 0], ["As", "2c", 0, 0, 0.5], ["As", "4i", 0.3363, 0, 0.1683], ["P", "4i", 0.3315, 0, 0.6633]], "relaxed_in": "r²SCAN", "starting_structure": "a calculated one from the Alexandria database"}, "ground_state": {"method": "r²SCAN", "program": "dft", "energy_above_hull_meV_per_atom": 47, "magnetic_order": "none"}, "notes_on_the_results": {"notes": ["The free electrons' plasma energy is 2.48 eV (2.6 at 3° from a, 2.5 along b and 2.4 nearly perpendicular to the ab plane). The mean ε₁ first rises through zero at 0.63 eV, but with an ε₂ of 7.9 that is too damped to count as a plasmon. The lowest zero that is sharp, or has little loss, is the plasmon at 16.97 eV.", "Up to 8 eV, the mean ε₂ of the transitions between bands has local peaks of 15 at 1.6 eV and 7.4 at 6.8 eV. It is already over 1 at 0.3 eV, the lowest energy that is looked at, so no onset is given. A clear window, in which it stays under 1 just above the plasmon, is looked for only where the plasmon lies under 5 eV.", "At 633 nm, depending on the polarisation, the reflectance runs from 40 to 44%, a contrast of 4 points.", "Between 0.5 and 5 eV, a small sphere of it in water absorbs with its most prominent peak at 0.58 eV, where its cross-section for each volume is 7.2 μm² per μm³ and ε is −1.5 + 5.6i for the polarisation that absorbs most. By 5 eV that cross-section has risen further, to 62. The sphere's plasmon needs ε₁ near −3.5 and a small ε₂.", "From 6.39 eV to 6.72 eV, ε₁ is negative for one polarisation and positive for another, and that is the widest of several such stretches. But to count as hyperbolic it has to be larger in size than ε₂ in both, and no such range is 0.05 eV wide. Within that stretch it comes nearest at 6.65 eV, where ε is −0.23 + 6.8i at 27° from c and 0.21 + 6.6i along b."]}, "run_times": {"this_property": ["r²SCAN single point with independent-particle optics (12 atoms, 270 k-points, 171 bands, k·p interpolation between the k-points): 79 s on 16 vCPUs (AMD EPYC)."]}}